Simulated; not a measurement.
{"material": "TaPt₂ on SiGe(110)", "family": "metallic compounds on silicon and germanium", "design": {"semiconductor": "SiGe", "face": "(110)", "contact": "TaPt2"}, "name": "TaPt₂ on SiGe(110)", "semiconductor": "SiGe", "semiconductor_face": "(110)", "contact": "TaPt2", "contact_structure": "relaxed from COD 1523693", "contact_space_group": "Cmcm", "spin": "none, so any magnetic order is left out", "terminating_element": null, "segregated_element": null, "method": "Periodic cells of alternating semiconductor and contact, each with two interfaces and its own orientation of the contact, which takes the strain. The learned potential PET-MAD chose each cell's endings and arrangement. Our DFT code then relaxed all but the semiconductor's middle in r²SCAN (PAW, 480 eV). A barrier joins r²SCAN's Fermi level to the bulk's HSE06 band edges through the electrostatic potential in that middle, with spin–orbit coupling in the valence edge. It and the interface energy are means of the cell's two interfaces. The interface energy is against the bulk semiconductor and the strained contact, whose strain energy is the learned potential's, at the chemical potentials given, which are in the middle of any range that is left free, and against the pure element for any added atoms. That with no reservoir has each cell at the potentials that favour it least, of those that the two crystals allow. A relaxation has settled once its forces are under 0.12 eV/Å and the next step promises under 0.03 eV, or once they are under 0.35 eV/Å and two steps have gained under 0.03 eV.", "check_against_measurements": {"summary": "This method failed its comparison with measurements on such contacts. Against published barriers of 12 compound contacts on Si and Ge, half of them sputtered nitrides and most with one reading, it was 0.30 eV off (root mean square). The difference between two contacts was 0.36 eV off, which is worse than the 0.26 eV of predicting none, and had the right sign in only 7 of 18 pairs that differ by 0.2 eV or more. Three of the nitrides, including the worst miss, had an amorphous layer at the interface, which the calculation lacks, but it fails without them too. SiGe and interface energies are unchecked. So these values are this method's, and aren't known to be a real contact's.", "properties": {}}, "notes": ["every interface is clean and at 0 K; the search lets the outer 3 to 4 Å of each crystal mix, which for a reactive metal can take up most or all of the contact, as that may be only 11 Å thick", "the search is short and can miss the lowest arrangement, and the barriers have no image lowering or band bending", "the k-mesh is shifted to leave out the zone's centre, so states at a band's very edge aren't sampled; a negative barrier means that the Fermi level lies in the band, and its size is rough", "VASP supplied the band edges' small steps from the k-mesh to the true extrema, and the spin–orbit shift", "SiGe is an ordered crystal, which stands for the alloy with equal parts"], "caution": "Some of these results are doubtful; see the notes after them.", "electron_barrier_eV": 0.71, "hole_barrier_eV": 0.32, "hse06_band_gap_eV": 1.03, "interface_energy_J_per_m2": 0.37, "interface_energy_with_no_reservoir_J_per_m2": 1.02, "values_are": "means over the cells", "cells_without_a_result": 0, "barrier_standard_error_eV": 0.07, "barrier_standard_error_is": "from the 0.14 eV by which such a contact's cells usually scatter", "chemical_potentials_against_the_elements_eV": {"Si": 0.01, "Ge": 0.01, "Ta": -1.23, "Pt": -0.61}, "cells": [{"contact_face": "(111)", "contact_strains_percent": [1.0, -6.8], "area_angstrom2": 87.0, "formula": "Ge49Pt50Si50Ta18", "electron_barrier_eV": 0.63, "hole_barrier_eV": 0.4, "interface_energy_J_per_m2": 0.19, "depth_of_the_deepest_atom_whose_bonding_differs_from_the_bulks_angstrom": 4.1, "k_mesh": [4, 2, 1], "largest_force_eV_per_angstrom": 0.073, "relaxation_settled": true, "thickest_mixed_layer_angstrom": 2.5, "contact_atoms": 68, "contact_atoms_over_3.6_angstrom_from_the_semiconductors": 30, "structure_from_the_learned_potential": {"lattice_angstrom": [[-3.921, 5.545, 0.0], [-11.762, -5.545, 0.0], [-5.322, 0.069, 36.136]], "species": ["Pt", "Pt", "Pt", "Ta", "Ta", "Ta", "Ta", "Ta", "Ta", "Pt", "Pt", "Pt", "Pt", "Pt", "Pt", "Pt", "Pt", "Pt", "Si", "Ge", "Si", "Si", "Si", "Pt", "Ge", "Pt", "Pt", "Si", "Ge", "Pt", "Pt", "Ge", "Si", "Si", "Ge", "Ge", "Ge", "Si", "Ge", "Si", "Ge", "Ge", "Si", "Si", "Si", "Si", "Si", "Si", "Ge", "Ge", "Ge", "Ge", "Si", "Si", "Si", "Si", "Ge", "Ge", "Ge", "Ge", "Si", "Si", "Si", "Si", "Ge", "Ge", "Ge", "Ge", "Si", "Si", "Si", "Si", "Ge", "Ge", "Ge", "Ge", "Si", "Si", "Si", "Si", "Ge", "Ge", "Ge", "Ge", "Si", "Si", "Si", "Si", "Ge", "Ge", "Ge", "Ge", "Si", "Si", "Si", "Si", "Ge", "Ge", "Ge", "Ge", "Ge", "Si", "Si", "Si", "Ge", "Ge", "Ge", "Si", "Si", "Ge", "Ge", "Ge", "Si", "Ge", "Si", "Si", "Ge", "Ge", "Ge", "Si", "Si", "Pt", "Pt", "Si", "Pt", "Pt", "Pt", "Pt", "Pt", "Pt", "Pt", "Pt", "Pt", "Pt", "Ta", "Ta", "Ta", "Ta", "Ta", "Ta", "Pt", "Pt", "Pt", "Pt", "Pt", "Pt", "Pt", "Pt", "Pt", "Pt", "Pt", "Pt", "Ta", "Ta", "Ta", "Ta", "Ta", "Ta", "Pt", "Pt", "Pt", "Pt", "Pt", "Pt", "Pt", "Pt", "Pt"], "cartesian_positions_angstrom": [[-9.203, -3.692, -15.817], [-4.105, 3.753, -15.819], [-6.582, 0.037, -15.726], [-2.836, 1.557, -15.168], [-5.453, -2.134, -14.795], [-11.947, -0.366, -14.691], [-8.74, -1.228, -14.844], [-6.163, 2.519, -14.87], [-11.218, -5.041, -14.706], [-7.582, -3.296, -13.548], [-10.618, -2.711, -13.522], [-1.685, -0.556, -13.742], [-13.929, -1.942, -13.655], [-8.118, 1.019, -13.616], [-4.748, 0.507, -13.592], [-13.461, 0.395, -12.418], [-7.77, 3.522, -12.611], [-10.375, -0.156, -12.5], [-2.351, 1.428, -12.557], [-3.934, 4.32, -12.033], [-6.351, 1.594, -12.089], [-9.679, 2.16, -11.988], [-12.19, -1.751, -11.872], [-6.6, -1.001, -11.869], [-8.891, -2.095, -11.69], [-11.961, -4.131, -11.332], [-4.149, 1.8, -11.054], [-4.324, -0.602, -10.77], [-9.652, -3.962, -10.106], [-11.807, -0.153, -10.089], [-6.564, 3.286, -10.057], [-9.692, 1.096, -9.806], [-4.914, 5.06, -9.792], [-7.606, -0.19, -9.838], [-2.084, 1.63, -9.701], [-5.606, 0.944, -9.098], [-4.069, -1.384, -8.021], [-9.868, -2.822, -7.938], [-11.702, -1.253, -7.947], [-9.813, 2.607, -7.891], [-7.847, -1.563, -7.881], [-3.892, 4.276, -7.757], [-13.672, -2.585, -7.765], [-5.83, 2.877, -7.695], [-11.749, -0.008, -5.897], [-7.847, -0.09, -5.935], [-3.924, -0.018, -5.956], [-11.762, -5.461, -5.831], [-1.984, 1.427, -5.899], [-9.78, -4.136, -5.907], [-9.775, 1.341, -5.862], [-5.916, 1.343, -5.83], [-9.802, 2.772, -3.921], [-5.881, 2.772, -3.921], [-1.96, 2.772, -3.921], [-9.802, -2.772, -3.921], [-11.762, -1.386, -3.921], [-7.841, -1.386, -3.921], [-3.921, -1.386, -3.921], [-3.921, 4.158, -3.921], [-3.921, 0.0, -1.96], [-11.762, -5.545, -1.96], [-11.762, 0.0, -1.96], [-7.841, 0.0, -1.96], [-9.802, 1.386, -1.96], [-5.881, 1.386, -1.96], [-1.96, 1.386, -1.96], [-9.802, -4.158, -1.96], [-1.96, 2.772, 0.0], [-9.802, -2.772, 0.0], [-5.881, -2.772, 0.0], [-5.881, 2.772, 0.0], [-3.921, -1.386, 0.0], [-3.921, 4.158, 0.0], [-11.762, -1.386, 0.0], [-7.841, -1.386, 0.0], [-11.762, 0.0, 1.96], [-7.841, 0.0, 1.96], [-3.921, 0.0, 1.96], [-11.762, -5.545, 1.96], [-1.96, 1.386, 1.96], [-9.802, -4.158, 1.96], [-9.802, 1.386, 1.96], [-5.881, 1.386, 1.96], [-5.881, -2.772, 3.921], [-5.881, 2.772, 3.921], [-13.722, -2.772, 3.921], [-9.802, -2.772, 3.921], [-11.762, -1.386, 3.921], [-7.841, -1.386, 3.921], [-3.921, -1.386, 3.921], [-3.921, 4.158, 3.921], [-3.924, 0.004, 5.872], [-0.009, -0.008, 5.89], [-11.763, -0.007, 5.902], [-7.842, -0.009, 5.906], [-9.803, 1.374, 5.866], [-5.883, 1.39, 5.899], [-1.96, 1.388, 5.882], [-9.806, -4.165, 5.88], [-3.941, -1.413, 7.804], [-5.9, -2.766, 7.802], [-13.708, -2.745, 7.828], [-9.81, -2.772, 7.836], [-3.916, 4.156, 7.859], [-7.848, -1.408, 7.874], [-11.756, -1.394, 7.876], [-5.895, 2.777, 7.879], [-3.953, 0.097, 9.643], [-9.791, 1.319, 9.664], [-9.737, -4.204, 9.752], [-1.982, 1.384, 9.735], [-15.675, 0.016, 9.842], [-5.958, 1.436, 9.879], [-7.905, -0.107, 9.899], [-11.751, -0.086, 9.918], [-3.898, 3.982, 11.695], [-12.321, -2.145, 11.734], [-3.291, -0.686, 11.807], [-9.117, -3.175, 11.912], [-9.779, 1.504, 12.068], [-8.511, -0.824, 12.094], [-5.937, 2.702, 12.095], [-6.459, 0.352, 12.239], [-2.485, 1.933, 12.146], [-11.2, -4.402, 12.246], [-11.778, 0.181, 12.396], [-5.325, -1.761, 12.725], [-1.46, -0.45, 13.543], [-10.554, -2.109, 13.606], [-7.992, 1.472, 13.705], [-14.018, -1.194, 13.572], [-4.566, 0.668, 13.689], [-7.498, -3.046, 13.745], [-12.718, -3.463, 14.607], [-3.494, -1.644, 14.828], [-10.113, 0.255, 14.805], [-9.548, -4.391, 14.776], [-4.162, 2.982, 14.844], [-6.796, -0.708, 14.902], [-12.179, -1.068, 15.669], [-2.819, 0.736, 15.832], [-9.503, 2.625, 15.856], [-6.203, 1.693, 15.823], [-15.53, -0.105, 15.786], [-8.938, -1.955, 15.834], [-5.007, -0.575, 16.982], [-2.49, 3.155, 16.932], [-11.717, 1.283, 16.874], [-5.735, 4.001, 17.082], [-11.071, -3.322, 16.949], [-8.379, 0.365, 16.986], [-4.457, 1.803, 18.092], [-13.709, 0.024, 18.026], [-7.19, -1.836, 18.017], [-7.791, 2.751, 18.034], [-1.275, 0.906, 18.11], [-10.482, -0.929, 17.997], [-6.539, 0.546, 19.079], [-3.896, 4.253, 19.152], [-9.23, -3.181, 19.156], [-3.28, -0.478, 19.284], [-12.5, -2.169, 19.115], [-9.986, 1.527, 19.011], [-5.854, 2.781, 20.394], [-11.414, -4.447, 20.379], [-8.798, -0.766, 20.18]]}, "structure_relaxed_in_r2scan": {"lattice_angstrom": [[-3.921, 5.545, 0.0], [-11.762, -5.545, 0.0], [-5.299, 0.156, 36.07]], "species": ["Pt", "Pt", "Pt", "Ta", "Ta", "Ta", "Ta", "Ta", "Ta", "Pt", "Pt", "Pt", "Pt", "Pt", "Pt", "Pt", "Pt", "Pt", "Si", "Ge", "Si", "Si", "Si", "Pt", "Ge", "Pt", "Pt", "Si", "Ge", "Pt", "Pt", "Ge", "Si", "Si", "Ge", "Ge", "Ge", "Si", "Ge", "Si", "Ge", "Ge", "Si", "Si", "Si", "Si", "Si", "Si", "Ge", "Ge", "Ge", "Ge", "Si", "Si", "Si", "Si", "Ge", "Ge", "Ge", "Ge", "Si", "Si", "Si", "Si", "Ge", "Ge", "Ge", "Ge", "Si", "Si", "Si", "Si", "Ge", "Ge", "Ge", "Ge", "Si", "Si", "Si", "Si", "Ge", "Ge", "Ge", "Ge", "Si", "Si", "Si", "Si", "Ge", "Ge", "Ge", "Ge", "Si", "Si", "Si", "Si", "Ge", "Ge", "Ge", "Ge", "Ge", "Si", "Si", "Si", "Ge", "Ge", "Ge", "Si", "Si", "Ge", "Ge", "Ge", "Si", "Ge", "Si", "Si", "Ge", "Ge", "Ge", "Si", "Si", "Pt", "Pt", "Si", "Pt", "Pt", "Pt", "Pt", "Pt", "Pt", "Pt", "Pt", "Pt", "Pt", "Ta", "Ta", "Ta", "Ta", "Ta", "Ta", "Pt", "Pt", "Pt", "Pt", "Pt", "Pt", "Pt", "Pt", "Pt", "Pt", "Pt", "Pt", "Ta", "Ta", "Ta", "Ta", "Ta", "Ta", "Pt", "Pt", "Pt", "Pt", "Pt", "Pt", "Pt", "Pt", "Pt"], "cartesian_positions_angstrom": [[-9.214, -3.672, -15.83], [-4.106, 3.724, -15.758], [-6.665, 0.022, -15.674], [-2.888, 1.55, -15.081], [-5.496, -2.124, -14.752], [-12.026, -0.365, -14.693], [-8.788, -1.204, -14.798], [-6.2, 2.511, -14.829], [-11.256, -5.008, -14.73], [-7.604, -3.274, -13.584], [-10.702, -2.679, -13.567], [-1.69, -0.56, -13.777], [-13.988, -1.935, -13.57], [-8.189, 1.072, -13.615], [-4.848, 0.503, -13.611], [-13.428, 0.454, -12.438], [-7.784, 3.564, -12.569], [-10.451, -0.114, -12.518], [-2.312, 1.414, -12.501], [-4.011, 4.346, -12.019], [-6.404, 1.594, -12.063], [-9.72, 2.191, -11.977], [-12.226, -1.739, -11.875], [-6.658, -0.994, -11.862], [-8.944, -2.065, -11.738], [-11.943, -4.148, -11.33], [-4.16, 1.769, -11.092], [-4.378, -0.604, -10.709], [-9.677, -3.883, -10.118], [-11.836, -0.102, -10.088], [-6.558, 3.341, -10.026], [-9.721, 1.145, -9.78], [-4.887, 5.086, -9.765], [-7.639, -0.156, -9.825], [-2.112, 1.607, -9.704], [-5.636, 0.939, -9.122], [-3.983, -1.489, -7.893], [-9.834, -2.813, -7.91], [-11.685, -1.246, -7.962], [-9.811, 2.618, -7.849], [-7.831, -1.531, -7.869], [-3.871, 4.269, -7.75], [-13.651, -2.588, -7.772], [-5.791, 2.848, -7.656], [-11.745, -0.011, -5.892], [-7.847, -0.084, -5.922], [-3.89, -0.011, -5.932], [-11.752, -5.464, -5.823], [-1.963, 1.438, -5.901], [-9.774, -4.144, -5.894], [-9.78, 1.339, -5.843], [-5.9, 1.308, -5.811], [-9.802, 2.772, -3.921], [-5.881, 2.772, -3.921], [-1.96, 2.772, -3.921], [-9.802, -2.772, -3.921], [-11.762, -1.386, -3.921], [-7.841, -1.386, -3.921], [-3.921, -1.386, -3.921], [-3.921, 4.158, -3.921], [-3.921, 0.0, -1.96], [-11.762, -5.545, -1.96], [-11.762, 0.0, -1.96], [-7.841, 0.0, -1.96], [-9.802, 1.386, -1.96], [-5.881, 1.386, -1.96], [-1.96, 1.386, -1.96], [-9.802, -4.158, -1.96], [-1.96, 2.772, 0.0], [-9.802, -2.772, 0.0], [-5.881, -2.772, 0.0], [-5.881, 2.772, 0.0], [-3.921, -1.386, 0.0], [-3.921, 4.158, 0.0], [-11.762, -1.386, 0.0], [-7.841, -1.386, 0.0], [-11.762, 0.0, 1.96], [-7.841, 0.0, 1.96], [-3.921, 0.0, 1.96], [-11.762, -5.545, 1.96], [-1.96, 1.386, 1.96], [-9.802, -4.158, 1.96], [-9.802, 1.386, 1.96], [-5.881, 1.386, 1.96], [-5.881, -2.772, 3.921], [-5.881, 2.772, 3.921], [-13.722, -2.772, 3.921], [-9.802, -2.772, 3.921], [-11.762, -1.386, 3.921], [-7.841, -1.386, 3.921], [-3.921, -1.386, 3.921], [-3.921, 4.158, 3.921], [-3.915, 0.009, 5.868], [0.006, -0.012, 5.882], [-11.75, -0.005, 5.894], [-7.834, -0.005, 5.901], [-9.795, 1.379, 5.868], [-5.879, 1.394, 5.901], [-1.952, 1.381, 5.884], [-9.797, -4.173, 5.869], [-3.914, -1.391, 7.803], [-5.871, -2.743, 7.782], [-13.687, -2.756, 7.825], [-9.792, -2.763, 7.795], [-3.891, 4.155, 7.848], [-7.827, -1.404, 7.856], [-11.743, -1.398, 7.855], [-5.876, 2.791, 7.862], [-3.908, 0.113, 9.653], [-9.753, 1.33, 9.642], [-9.709, -4.176, 9.733], [-1.914, 1.389, 9.758], [-15.616, -0.001, 9.823], [-5.949, 1.436, 9.856], [-7.886, -0.12, 9.875], [-11.717, -0.044, 9.837], [-3.905, 3.983, 11.71], [-12.372, -2.214, 11.741], [-3.32, -0.694, 11.842], [-9.165, -3.196, 11.916], [-9.789, 1.427, 12.052], [-8.507, -0.838, 12.102], [-5.954, 2.696, 12.094], [-6.487, 0.356, 12.201], [-2.554, 1.873, 12.201], [-11.255, -4.447, 12.378], [-11.802, 0.116, 12.288], [-5.38, -1.789, 12.655], [-1.493, -0.492, 13.617], [-10.563, -2.127, 13.622], [-8.016, 1.473, 13.706], [-13.989, -1.233, 13.605], [-4.645, 0.62, 13.716], [-7.481, -3.141, 13.733], [-12.714, -3.485, 14.601], [-3.527, -1.652, 14.797], [-10.126, 0.229, 14.768], [-9.56, -4.417, 14.758], [-4.159, 2.966, 14.778], [-6.814, -0.724, 14.841], [-12.163, -1.082, 15.639], [-2.836, 0.742, 15.802], [-9.521, 2.63, 15.814], [-6.205, 1.723, 15.753], [-15.506, -0.135, 15.774], [-8.905, -1.971, 15.8], [-5.055, -0.534, 16.942], [-2.548, 3.174, 16.944], [-11.717, 1.281, 16.881], [-5.778, 4.029, 17.107], [-11.041, -3.313, 16.928], [-8.383, 0.4, 16.94], [-4.511, 1.864, 18.056], [-13.714, 0.043, 18.008], [-7.203, -1.801, 17.989], [-7.826, 2.793, 18.017], [-1.279, 0.961, 18.053], [-10.475, -0.894, 17.961], [-6.589, 0.587, 19.047], [-3.93, 4.333, 19.129], [-9.229, -3.127, 19.098], [-3.326, -0.393, 19.225], [-12.47, -2.108, 19.022], [-9.981, 1.563, 18.977], [-5.936, 2.871, 20.351], [-11.458, -4.352, 20.372], [-8.823, -0.693, 20.194]]}}, {"contact_face": "(111)", "contact_strains_percent": [1.0, -6.8], "area_angstrom2": 87.0, "formula": "Ge51Pt49Si49Ta18", "electron_barrier_eV": 0.66, "hole_barrier_eV": 0.38, "interface_energy_J_per_m2": 0.33, "depth_of_the_deepest_atom_whose_bonding_differs_from_the_bulks_angstrom": 4.1, "k_mesh": [4, 2, 1], "largest_force_eV_per_angstrom": 0.052, "relaxation_settled": true, "thickest_mixed_layer_angstrom": 2.4, "contact_atoms": 67, "contact_atoms_over_3.6_angstrom_from_the_semiconductors": 29, "structure_from_the_learned_potential": {"lattice_angstrom": [[3.921, 5.545, 0.0], [-11.762, 5.545, 0.0], [-6.637, -0.296, 36.255]], "species": ["Pt", "Pt", "Pt", "Ta", "Ta", "Ta", "Ta", "Ta", "Ta", "Pt", "Pt", "Pt", "Pt", "Pt", "Pt", "Pt", "Pt", "Si", "Pt", "Pt", "Si", "Pt", "Pt", "Ge", "Ge", "Ge", "Ge", "Si", "Ge", "Si", "Si", "Ge", "Ge", "Si", "Ge", "Si", "Si", "Ge", "Si", "Ge", "Ge", "Ge", "Si", "Si", "Si", "Si", "Si", "Ge", "Ge", "Ge", "Ge", "Si", "Si", "Si", "Si", "Ge", "Ge", "Ge", "Ge", "Si", "Si", "Si", "Si", "Ge", "Ge", "Ge", "Ge", "Si", "Si", "Si", "Si", "Ge", "Ge", "Ge", "Ge", "Si", "Si", "Si", "Si", "Ge", "Ge", "Ge", "Ge", "Si", "Si", "Si", "Si", "Ge", "Ge", "Ge", "Ge", "Si", "Si", "Si", "Si", "Ge", "Ge", "Ge", "Ge", "Ge", "Si", "Si", "Si", "Ge", "Si", "Ge", "Ge", "Ge", "Ge", "Ge", "Si", "Si", "Ge", "Pt", "Si", "Si", "Pt", "Pt", "Ge", "Si", "Pt", "Si", "Ge", "Ge", "Pt", "Pt", "Pt", "Si", "Pt", "Pt", "Pt", "Pt", "Pt", "Pt", "Ta", "Ta", "Ta", "Ta", "Ta", "Ta", "Pt", "Pt", "Pt", "Pt", "Pt", "Pt", "Pt", "Pt", "Pt", "Pt", "Pt", "Pt", "Ta", "Ta", "Ta", "Ta", "Ta", "Ta", "Pt", "Pt", "Pt", "Pt", "Pt", "Pt", "Pt", "Pt", "Pt"], "cartesian_positions_angstrom": [[-7.914, 4.915, -15.881], [-1.392, 6.735, -15.816], [1.236, 3.069, -15.731], [-3.895, 6.285, -14.939], [-1.296, 2.611, -14.852], [-6.478, 10.062, -14.766], [-5.872, 3.554, -14.932], [0.7, 5.416, -14.795], [-8.435, 7.246, -14.761], [-4.383, 8.674, -13.757], [-1.894, 4.94, -13.72], [-6.286, 5.857, -13.716], [-3.802, 2.486, -13.739], [2.803, 4.055, -13.615], [0.684, 1.437, -13.526], [-8.888, 5.611, -12.599], [1.995, 6.467, -12.513], [-0.461, 6.239, -12.319], [-2.451, 7.483, -12.211], [-6.951, 8.17, -12.217], [-4.833, 6.994, -12.122], [-4.287, 4.659, -12.041], [0.22, 4.013, -11.979], [-7.391, 10.588, -11.9], [-9.544, 7.987, -11.776], [-6.82, 4.292, -11.798], [-2.176, 3.279, -11.711], [0.057, 5.282, -9.913], [-1.955, 6.72, -9.847], [-4.039, 5.516, -9.873], [-7.784, 5.531, -9.87], [-5.974, 7.114, -9.849], [-2.052, 1.352, -9.794], [0.022, 0.19, -9.666], [-9.706, 6.958, -9.564], [-1.936, 8.22, -7.937], [-2.01, 2.779, -7.868], [-7.774, 4.121, -7.904], [-5.872, 8.392, -7.857], [-3.98, 4.144, -7.88], [-7.81, 9.776, -7.797], [-0.006, 4.103, -7.82], [2.016, 2.844, -7.71], [-7.804, 5.513, -5.915], [-3.939, 5.527, -5.906], [0.006, 0.048, -5.846], [-0.017, 5.538, -5.889], [-5.874, 6.948, -5.908], [-1.975, 6.92, -5.904], [-9.757, 6.914, -5.84], [-1.982, 1.397, -5.89], [-5.881, 8.317, -3.921], [-5.881, 2.772, -3.921], [1.96, 2.772, -3.921], [-1.96, 2.772, -3.921], [-7.841, 4.158, -3.921], [-3.921, 4.158, -3.921], [-7.841, 9.703, -3.921], [0.0, 4.158, -3.921], [-7.841, 5.545, -1.96], [-3.921, 5.545, -1.96], [0.0, 0.0, -1.96], [0.0, 5.545, -1.96], [-5.881, 6.931, -1.96], [-1.96, 6.931, -1.96], [-9.802, 6.931, -1.96], [-1.96, 1.386, -1.96], [-5.881, 8.317, 0.0], [-5.881, 2.772, 0.0], [1.96, 2.772, 0.0], [-1.96, 2.772, 0.0], [-7.841, 4.158, 0.0], [-3.921, 4.158, 0.0], [-7.841, 9.703, 0.0], [0.0, 4.158, 0.0], [-7.841, 5.545, 1.96], [-3.921, 5.545, 1.96], [0.0, 0.0, 1.96], [0.0, 5.545, 1.96], [-5.881, 6.931, 1.96], [-1.96, 6.931, 1.96], [-9.802, 6.931, 1.96], [-1.96, 1.386, 1.96], [-5.881, 8.317, 3.921], [-5.881, 2.772, 3.921], [1.96, 2.772, 3.921], [-1.96, 2.772, 3.921], [-7.841, 4.158, 3.921], [-3.921, 4.158, 3.921], [-7.841, 9.703, 3.921], [0.0, 4.158, 3.921], [-7.879, 5.492, 5.962], [-3.9, 5.541, 5.868], [-0.027, 0.015, 5.862], [0.02, 5.564, 5.936], [-5.896, 6.843, 5.796], [-1.949, 6.916, 5.845], [-9.823, 6.919, 5.878], [-1.947, 1.438, 5.936], [-7.861, 9.626, 7.725], [-5.819, 2.786, 7.757], [-5.901, 8.249, 7.703], [1.869, 2.847, 7.768], [-3.85, 4.154, 7.806], [-1.877, 2.806, 7.952], [-7.841, 4.09, 7.983], [0.005, 4.294, 7.999], [-6.064, 6.733, 9.53], [-10.009, 7.105, 9.72], [-1.436, 7.192, 9.808], [-7.224, 10.544, 9.823], [-4.405, 5.106, 9.918], [-1.844, 1.486, 9.973], [-5.308, 9.137, 10.225], [-8.148, 5.775, 10.25], [0.275, 5.41, 10.202], [-3.632, 7.038, 10.953], [-4.991, 3.48, 11.487], [3.208, 5.037, 11.822], [-2.844, 2.737, 11.932], [-1.352, 6.196, 12.144], [-10.078, 7.622, 12.084], [-7.36, 3.913, 12.204], [-6.396, 8.113, 12.248], [0.88, 4.361, 12.329], [-0.721, 1.854, 12.456], [-8.096, 6.248, 12.679], [-3.63, 5.317, 12.652], [-10.679, 5.753, 13.649], [-4.325, 7.669, 13.702], [-1.755, 4.043, 13.712], [-8.549, 8.841, 13.632], [-5.738, 5.109, 13.777], [0.524, 6.993, 13.845], [0.553, 2.707, 14.791], [-1.983, 6.445, 14.867], [-8.564, 4.554, 14.889], [2.528, 5.554, 14.939], [-6.625, 7.381, 15.018], [-4.004, 3.717, 15.14], [-6.539, 3.192, 15.83], [-9.127, 6.956, 15.77], [0.016, 5.019, 15.809], [-7.106, 9.782, 15.895], [-1.868, 2.417, 15.976], [-4.459, 6.171, 16.038], [-7.074, 5.663, 17.002], [2.1, 3.857, 17.026], [-0.571, 7.466, 17.067], [-5.097, 8.562, 17.19], [0.167, 1.149, 17.064], [-2.432, 4.867, 17.14], [-7.589, 8.074, 18.137], [1.565, 6.226, 18.142], [-4.963, 4.348, 18.159], [-9.53, 5.375, 18.128], [-0.396, 3.493, 18.193], [-3.026, 7.182, 18.246], [-8.121, 10.469, 19.191], [-2.915, 3.013, 19.21], [-5.544, 6.654, 19.227], [-10.084, 7.694, 19.244], [-0.94, 5.869, 19.337], [-7.399, 4.035, 19.262], [-6.049, 9.19, 20.242], [-0.864, 1.846, 20.44], [-3.461, 5.474, 20.454]]}, "structure_relaxed_in_r2scan": {"lattice_angstrom": [[3.921, 5.545, 0.0], [-11.762, 5.545, 0.0], [-6.499, -0.349, 36.203]], "species": ["Pt", "Pt", "Pt", "Ta", "Ta", "Ta", "Ta", "Ta", "Ta", "Pt", "Pt", "Pt", "Pt", "Pt", "Pt", "Pt", "Pt", "Si", "Pt", "Pt", "Si", "Pt", "Pt", "Ge", "Ge", "Ge", "Ge", "Si", "Ge", "Si", "Si", "Ge", "Ge", "Si", "Ge", "Si", "Si", "Ge", "Si", "Ge", "Ge", "Ge", "Si", "Si", "Si", "Si", "Si", "Ge", "Ge", "Ge", "Ge", "Si", "Si", "Si", "Si", "Ge", "Ge", "Ge", "Ge", "Si", "Si", "Si", "Si", "Ge", "Ge", "Ge", "Ge", "Si", "Si", "Si", "Si", "Ge", "Ge", "Ge", "Ge", "Si", "Si", "Si", "Si", "Ge", "Ge", "Ge", "Ge", "Si", "Si", "Si", "Si", "Ge", "Ge", "Ge", "Ge", "Si", "Si", "Si", "Si", "Ge", "Ge", "Ge", "Ge", "Ge", "Si", "Si", "Si", "Ge", "Si", "Ge", "Ge", "Ge", "Ge", "Ge", "Si", "Si", "Ge", "Pt", "Si", "Si", "Pt", "Pt", "Ge", "Si", "Pt", "Si", "Ge", "Ge", "Pt", "Pt", "Pt", "Si", "Pt", "Pt", "Pt", "Pt", "Pt", "Pt", "Ta", "Ta", "Ta", "Ta", "Ta", "Ta", "Pt", "Pt", "Pt", "Pt", "Pt", "Pt", "Pt", "Pt", "Pt", "Pt", "Pt", "Pt", "Ta", "Ta", "Ta", "Ta", "Ta", "Ta", "Pt", "Pt", "Pt", "Pt", "Pt", "Pt", "Pt", "Pt", "Pt"], "cartesian_positions_angstrom": [[-7.955, 4.909, -15.87], [-1.44, 6.749, -15.815], [1.169, 3.086, -15.735], [-3.919, 6.288, -14.918], [-1.343, 2.624, -14.845], [-6.515, 10.093, -14.737], [-5.909, 3.542, -14.881], [0.662, 5.421, -14.808], [-8.47, 7.268, -14.774], [-4.423, 8.662, -13.771], [-1.885, 4.957, -13.755], [-6.307, 5.869, -13.768], [-3.838, 2.444, -13.757], [2.769, 4.066, -13.697], [0.664, 1.465, -13.551], [-8.896, 5.602, -12.648], [1.975, 6.438, -12.518], [-0.488, 6.231, -12.296], [-2.46, 7.507, -12.226], [-6.964, 8.191, -12.325], [-4.838, 6.995, -12.096], [-4.345, 4.645, -12.048], [0.168, 4.005, -11.912], [-7.469, 10.616, -11.945], [-9.558, 8.007, -11.801], [-6.867, 4.318, -11.798], [-2.234, 3.279, -11.751], [0.057, 5.329, -9.872], [-1.96, 6.747, -9.843], [-3.997, 5.469, -9.844], [-7.722, 5.515, -9.787], [-5.88, 7.044, -9.78], [-2.021, 1.376, -9.777], [0.046, 0.172, -9.671], [-9.664, 6.924, -9.595], [-1.932, 8.215, -7.905], [-1.991, 2.786, -7.831], [-7.765, 4.119, -7.846], [-5.854, 8.384, -7.829], [-3.97, 4.128, -7.856], [-7.803, 9.758, -7.796], [0.012, 4.1, -7.808], [2.024, 2.82, -7.728], [-7.802, 5.526, -5.892], [-3.931, 5.523, -5.901], [0.011, 0.038, -5.854], [-0.002, 5.537, -5.885], [-5.867, 6.946, -5.895], [-1.967, 6.909, -5.897], [-9.757, 6.914, -5.842], [-1.967, 1.39, -5.879], [-5.881, 8.317, -3.921], [-5.881, 2.772, -3.921], [1.96, 2.772, -3.921], [-1.96, 2.772, -3.921], [-7.841, 4.158, -3.921], [-3.921, 4.158, -3.921], [-7.841, 9.703, -3.921], [0.0, 4.158, -3.921], [-7.841, 5.545, -1.96], [-3.921, 5.545, -1.96], [0.0, 0.0, -1.96], [0.0, 5.545, -1.96], [-5.881, 6.931, -1.96], [-1.96, 6.931, -1.96], [-9.802, 6.931, -1.96], [-1.96, 1.386, -1.96], [-5.881, 8.317, 0.0], [-5.881, 2.772, 0.0], [1.96, 2.772, 0.0], [-1.96, 2.772, 0.0], [-7.841, 4.158, 0.0], [-3.921, 4.158, 0.0], [-7.841, 9.703, 0.0], [0.0, 4.158, 0.0], [-7.841, 5.545, 1.96], [-3.921, 5.545, 1.96], [0.0, 0.0, 1.96], [0.0, 5.545, 1.96], [-5.881, 6.931, 1.96], [-1.96, 6.931, 1.96], [-9.802, 6.931, 1.96], [-1.96, 1.386, 1.96], [-5.881, 8.317, 3.921], [-5.881, 2.772, 3.921], [1.96, 2.772, 3.921], [-1.96, 2.772, 3.921], [-7.841, 4.158, 3.921], [-3.921, 4.158, 3.921], [-7.841, 9.703, 3.921], [0.0, 4.158, 3.921], [-7.888, 5.501, 5.951], [-3.906, 5.54, 5.853], [-0.035, 0.018, 5.86], [0.013, 5.565, 5.92], [-5.896, 6.848, 5.806], [-1.957, 6.91, 5.835], [-9.831, 6.926, 5.88], [-1.955, 1.437, 5.926], [-7.891, 9.65, 7.741], [-5.839, 2.772, 7.744], [-5.944, 8.263, 7.702], [1.852, 2.842, 7.773], [-3.864, 4.156, 7.786], [-1.885, 2.817, 7.923], [-7.866, 4.072, 7.958], [-0.008, 4.304, 7.979], [-6.13, 6.666, 9.479], [-10.048, 7.098, 9.738], [-1.456, 7.219, 9.818], [-7.267, 10.541, 9.857], [-4.399, 5.166, 9.863], [-1.931, 1.526, 9.969], [-5.358, 9.12, 10.23], [-8.191, 5.775, 10.299], [0.261, 5.406, 10.183], [-3.626, 7.09, 10.96], [-4.972, 3.54, 11.44], [3.095, 5.085, 11.799], [-2.862, 2.798, 11.956], [-1.31, 6.171, 12.089], [-10.128, 7.612, 12.086], [-7.35, 3.948, 12.211], [-6.393, 8.212, 12.294], [0.825, 4.32, 12.298], [-0.777, 1.877, 12.48], [-8.129, 6.282, 12.706], [-3.603, 5.367, 12.642], [-10.716, 5.786, 13.673], [-4.306, 7.676, 13.7], [-1.742, 4.077, 13.743], [-8.562, 8.852, 13.598], [-5.733, 5.122, 13.739], [0.509, 6.999, 13.833], [0.528, 2.705, 14.803], [-2.002, 6.475, 14.85], [-8.58, 4.553, 14.87], [2.508, 5.528, 14.923], [-6.623, 7.388, 14.993], [-3.998, 3.729, 15.09], [-6.522, 3.232, 15.797], [-9.123, 6.953, 15.703], [0.035, 5.025, 15.755], [-7.097, 9.766, 15.863], [-1.889, 2.367, 15.955], [-4.47, 6.123, 16.011], [-7.048, 5.702, 17.004], [2.144, 3.876, 17.055], [-0.545, 7.465, 17.032], [-5.085, 8.512, 17.18], [0.203, 1.134, 17.055], [-2.394, 4.838, 17.131], [-7.554, 8.07, 18.129], [1.615, 6.209, 18.116], [-4.92, 4.333, 18.12], [-9.484, 5.346, 18.087], [-0.346, 3.479, 18.167], [-2.973, 7.159, 18.193], [-8.063, 10.471, 19.188], [-2.871, 2.964, 19.126], [-5.483, 6.614, 19.199], [-10.019, 7.65, 19.194], [-0.864, 5.839, 19.303], [-7.352, 3.976, 19.166], [-5.968, 9.152, 20.202], [-0.77, 1.852, 20.413], [-3.337, 5.484, 20.4]]}}, {"contact_face": "(021)", "contact_strains_percent": [2.0, -5.3], "area_angstrom2": 87.0, "formula": "Ge53Pt48Si53Ta22", "electron_barrier_eV": 0.76, "hole_barrier_eV": 0.28, "interface_energy_J_per_m2": 0.77, "k_mesh": [4, 2, 1], "largest_force_eV_per_angstrom": 0.114, "relaxation_settled": true, "thickest_mixed_layer_angstrom": 2.9, "contact_atoms": 70, "contact_atoms_over_3.6_angstrom_from_the_semiconductors": 27, "structure_from_the_learned_potential": {"lattice_angstrom": [[3.921, 5.545, 0.0], [-11.762, 5.545, 0.0], [-1.083, -2.495, 38.276]], "species": ["Pt", "Pt", "Ta", "Ta", "Pt", "Pt", "Ta", "Pt", "Ta", "Pt", "Pt", "Pt", "Ta", "Ta", "Si", "Si", "Pt", "Pt", "Si", "Pt", "Ta", "Ge", "Ge", "Pt", "Si", "Pt", "Si", "Ge", "Ge", "Pt", "Ge", "Pt", "Si", "Si", "Si", "Ge", "Ge", "Ge", "Si", "Ge", "Ge", "Ge", "Ge", "Si", "Si", "Si", "Si", "Ge", "Si", "Si", "Si", "Si", "Ge", "Ge", "Ge", "Ge", "Si", "Si", "Si", "Si", "Ge", "Ge", "Ge", "Ge", "Si", "Si", "Si", "Si", "Ge", "Ge", "Ge", "Ge", "Si", "Si", "Si", "Si", "Ge", "Ge", "Ge", "Ge", "Si", "Si", "Si", "Si", "Ge", "Ge", "Ge", "Ge", "Si", "Si", "Si", "Si", "Ge", "Ge", "Ge", "Ge", "Si", "Si", "Si", "Si", "Ge", "Ge", "Ge", "Ge", "Ge", "Si", "Si", "Ge", "Ge", "Ge", "Si", "Si", "Ge", "Si", "Si", "Ge", "Si", "Si", "Ge", "Ge", "Pt", "Ge", "Pt", "Ge", "Pt", "Si", "Pt", "Pt", "Ge", "Pt", "Ge", "Si", "Ta", "Si", "Ta", "Pt", "Pt", "Pt", "Ta", "Si", "Pt", "Ta", "Pt", "Pt", "Pt", "Ta", "Pt", "Pt", "Ta", "Pt", "Pt", "Ta", "Ta", "Ta", "Pt", "Pt", "Pt", "Pt", "Pt", "Pt", "Pt", "Pt", "Ta", "Ta", "Ta", "Ta", "Pt", "Pt", "Pt", "Pt", "Pt", "Pt", "Pt", "Pt", "Ta", "Ta"], "cartesian_positions_angstrom": [[-6.615, 5.259, -16.281], [-0.745, 2.491, -16.233], [-1.969, 8.058, -16.227], [-7.841, 10.775, -16.272], [-7.288, 8.029, -16.166], [-1.395, 5.261, -16.06], [-4.918, 7.209, -15.523], [-9.942, 7.179, -15.426], [1.058, 4.485, -15.302], [-4.002, 4.439, -15.302], [-9.21, 4.412, -15.33], [-3.394, 1.685, -15.284], [-1.844, 3.538, -14.0], [-7.767, 6.42, -13.997], [-5.896, 4.589, -13.966], [-2.837, 6.166, -14.0], [-1.189, 0.79, -13.873], [-8.524, 9.069, -13.814], [0.602, 2.474, -13.565], [-3.499, 8.455, -13.518], [-10.468, 5.286, -13.283], [-0.445, 6.366, -13.206], [-5.374, 6.81, -12.803], [-4.104, 4.651, -12.278], [-5.507, 2.675, -11.983], [0.044, 4.299, -11.954], [-9.047, 7.361, -11.911], [2.416, 4.854, -11.851], [-8.472, 4.367, -11.769], [-6.782, 8.494, -11.607], [-2.21, 3.297, -11.412], [0.232, 1.447, -11.347], [-7.51, 10.355, -10.209], [-3.945, 5.588, -10.074], [0.026, 5.582, -9.941], [-1.95, 6.996, -9.883], [-5.966, 6.952, -9.78], [-1.935, 1.556, -9.766], [-7.795, 5.383, -9.691], [-9.761, 6.764, -9.599], [-3.924, 4.237, -7.975], [0.022, 4.248, -7.898], [-7.86, 9.664, -7.889], [-5.836, 2.757, -7.877], [-5.923, 8.25, -7.774], [1.918, 2.782, -7.811], [-1.937, 2.876, -7.804], [-7.847, 4.033, -7.754], [-7.849, 5.521, -5.873], [-3.908, 5.531, -5.925], [-0.018, 0.001, -5.928], [0.023, 5.555, -5.889], [-5.883, 6.886, -5.835], [-1.937, 6.929, -5.895], [-9.806, 6.919, -5.869], [-1.955, 1.424, -5.887], [-5.881, 8.317, -3.921], [-5.881, 2.772, -3.921], [1.96, 2.772, -3.921], [-1.96, 2.772, -3.921], [-7.841, 4.158, -3.921], [-3.921, 4.158, -3.921], [-7.841, 9.703, -3.921], [0.0, 4.158, -3.921], [-7.841, 5.545, -1.96], [-3.921, 5.545, -1.96], [0.0, 0.0, -1.96], [0.0, 5.545, -1.96], [-5.881, 6.931, -1.96], [-1.96, 6.931, -1.96], [-9.802, 6.931, -1.96], [-1.96, 1.386, -1.96], [-5.881, 8.317, 0.0], [-5.881, 2.772, 0.0], [1.96, 2.772, 0.0], [-1.96, 2.772, 0.0], [-7.841, 4.158, 0.0], [-3.921, 4.158, 0.0], [-7.841, 9.703, 0.0], [0.0, 4.158, 0.0], [-7.841, 5.545, 1.96], [-3.921, 5.545, 1.96], [0.0, 0.0, 1.96], [0.0, 5.545, 1.96], [-5.881, 6.931, 1.96], [-1.96, 6.931, 1.96], [-9.802, 6.931, 1.96], [-1.96, 1.386, 1.96], [-5.881, 8.317, 3.921], [-5.881, 2.772, 3.921], [1.96, 2.772, 3.921], [-1.96, 2.772, 3.921], [-7.841, 4.158, 3.921], [-3.921, 4.158, 3.921], [-7.841, 9.703, 3.921], [0.0, 4.158, 3.921], [-7.884, 5.624, 5.771], [-3.885, 5.502, 5.931], [-0.026, 0.075, 5.899], [0.019, 5.455, 5.932], [-5.864, 6.88, 5.806], [-1.918, 6.875, 5.818], [-9.81, 7.017, 5.994], [-2.011, 1.416, 5.98], [-7.902, 4.129, 7.57], [-5.888, 2.893, 7.613], [-5.966, 8.379, 7.625], [0.021, 3.994, 7.9], [-7.852, 9.805, 7.853], [-3.916, 4.205, 7.996], [-1.998, 2.662, 8.112], [-9.704, 8.27, 8.153], [-2.135, 6.916, 9.344], [-0.214, 5.587, 9.629], [-7.708, 5.377, 9.528], [-6.111, 7.165, 9.62], [-4.184, 5.765, 9.919], [-7.392, 10.501, 10.159], [-2.212, 1.303, 10.305], [-9.235, 7.547, 10.645], [-9.218, 5.133, 11.255], [-6.701, 3.791, 11.083], [-7.099, 8.545, 11.492], [-1.162, 4.784, 11.662], [-2.658, 6.948, 11.77], [-2.932, 3.151, 11.941], [2.787, 5.114, 11.924], [-4.575, 4.918, 12.137], [-6.23, 6.574, 12.809], [-10.503, 6.978, 12.914], [0.769, 3.782, 13.06], [-5.195, 2.865, 13.11], [0.508, 6.432, 13.174], [-5.628, 9.327, 13.353], [-8.407, 8.432, 13.889], [-8.158, 5.661, 13.979], [-3.513, 8.4, 14.056], [-1.717, 2.905, 14.056], [-2.577, 5.594, 14.115], [3.017, 5.919, 14.153], [-6.139, 7.637, 15.17], [-5.524, 4.845, 15.169], [-6.743, 10.481, 15.225], [-0.221, 4.844, 15.314], [-0.992, 7.524, 15.305], [0.562, 2.231, 15.516], [2.4, 4.224, 15.996], [-3.153, 4.006, 16.189], [-2.39, 1.341, 16.259], [-3.718, 6.709, 16.266], [-8.784, 7.031, 16.279], [-8.25, 4.056, 16.308], [-1.368, 5.997, 17.564], [-7.222, 8.868, 17.532], [-0.809, 3.224, 17.618], [-6.515, 5.981, 17.492], [-0.117, 0.529, 17.597], [-5.981, 3.258, 17.517], [-3.489, 2.355, 18.506], [-9.343, 5.244, 18.467], [1.076, 5.211, 18.375], [-4.829, 8.082, 18.464], [-10.071, 7.991, 18.523], [-4.176, 5.128, 18.488], [-1.241, 1.616, 19.812], [-7.093, 4.422, 19.699], [-8.443, 9.858, 19.8], [-2.566, 7.088, 19.782], [-7.797, 7.177, 19.813], [-1.975, 4.385, 19.922], [0.582, 3.57, 20.696], [-5.262, 6.308, 20.651], [-10.596, 6.442, 20.712], [-4.69, 3.594, 20.708], [-6.011, 9.096, 20.674], [-0.159, 6.313, 20.696]]}, "structure_relaxed_in_r2scan": {"lattice_angstrom": [[3.921, 5.545, 0.0], [-11.762, 5.545, 0.0], [-1.289, -2.501, 38.251]], "species": ["Pt", "Pt", "Ta", "Ta", "Pt", "Pt", "Ta", "Pt", "Ta", "Pt", "Pt", "Pt", "Ta", "Ta", "Si", "Si", "Pt", "Pt", "Si", "Pt", "Ta", "Ge", "Ge", "Pt", "Si", "Pt", "Si", "Ge", "Ge", "Pt", "Ge", "Pt", "Si", "Si", "Si", "Ge", "Ge", "Ge", "Si", "Ge", "Ge", "Ge", "Ge", "Si", "Si", "Si", "Si", "Ge", "Si", "Si", "Si", "Si", "Ge", "Ge", "Ge", "Ge", "Si", "Si", "Si", "Si", "Ge", "Ge", "Ge", "Ge", "Si", "Si", "Si", "Si", "Ge", "Ge", "Ge", "Ge", "Si", "Si", "Si", "Si", "Ge", "Ge", "Ge", "Ge", "Si", "Si", "Si", "Si", "Ge", "Ge", "Ge", "Ge", "Si", "Si", "Si", "Si", "Ge", "Ge", "Ge", "Ge", "Si", "Si", "Si", "Si", "Ge", "Ge", "Ge", "Ge", "Ge", "Si", "Si", "Ge", "Ge", "Ge", "Si", "Si", "Ge", "Si", "Si", "Ge", "Si", "Si", "Ge", "Ge", "Pt", "Ge", "Pt", "Ge", "Pt", "Si", "Pt", "Pt", "Ge", "Pt", "Ge", "Si", "Ta", "Si", "Ta", "Pt", "Pt", "Pt", "Ta", "Si", "Pt", "Ta", "Pt", "Pt", "Pt", "Ta", "Pt", "Pt", "Ta", "Pt", "Pt", "Ta", "Ta", "Ta", "Pt", "Pt", "Pt", "Pt", "Pt", "Pt", "Pt", "Pt", "Ta", "Ta", "Ta", "Ta", "Pt", "Pt", "Pt", "Pt", "Pt", "Pt", "Pt", "Pt", "Ta", "Ta"], "cartesian_positions_angstrom": [[-6.453, 5.255, -16.295], [-0.598, 2.496, -16.277], [-1.811, 8.052, -16.225], [-7.667, 10.779, -16.288], [-7.074, 7.987, -16.298], [-1.199, 5.23, -16.077], [-4.797, 7.193, -15.464], [-9.78, 7.246, -15.386], [1.212, 4.459, -15.288], [-3.882, 4.466, -15.27], [-9.078, 4.472, -15.311], [-3.325, 1.703, -15.228], [-1.779, 3.539, -13.971], [-7.568, 6.491, -13.985], [-5.804, 4.612, -13.905], [-2.514, 6.116, -14.06], [-1.114, 0.776, -13.956], [-8.031, 9.209, -14.042], [0.589, 2.467, -13.587], [-3.277, 8.317, -13.542], [-10.207, 5.536, -13.24], [-0.207, 6.353, -13.048], [-5.248, 6.907, -12.753], [-3.986, 4.708, -12.251], [-5.344, 2.684, -11.933], [0.253, 4.214, -11.871], [-8.873, 7.47, -11.826], [2.661, 4.691, -12.037], [-8.35, 4.283, -11.862], [-6.741, 8.527, -11.567], [-2.066, 3.459, -11.298], [-0.007, 1.324, -11.316], [-7.308, 10.362, -10.094], [-3.899, 5.641, -10.034], [0.017, 5.541, -9.894], [-1.909, 7.033, -9.849], [-5.965, 6.955, -9.752], [-2.03, 1.569, -9.777], [-7.765, 5.335, -9.754], [-9.755, 6.765, -9.674], [-3.904, 4.264, -7.954], [0.02, 4.209, -7.87], [-7.853, 9.664, -7.848], [-5.814, 2.79, -7.847], [-5.912, 8.248, -7.75], [1.933, 2.75, -7.818], [-1.945, 2.846, -7.788], [-7.846, 4.044, -7.774], [-7.849, 5.515, -5.878], [-3.9, 5.552, -5.909], [-0.02, 0.006, -5.904], [0.023, 5.548, -5.878], [-5.884, 6.884, -5.825], [-1.929, 6.943, -5.89], [-9.804, 6.91, -5.865], [-1.961, 1.414, -5.871], [-5.881, 8.317, -3.921], [-5.881, 2.772, -3.921], [1.96, 2.772, -3.921], [-1.96, 2.772, -3.921], [-7.841, 4.158, -3.921], [-3.921, 4.158, -3.921], [-7.841, 9.703, -3.921], [0.0, 4.158, -3.921], [-7.841, 5.545, -1.96], [-3.921, 5.545, -1.96], [0.0, 0.0, -1.96], [0.0, 5.545, -1.96], [-5.881, 6.931, -1.96], [-1.96, 6.931, -1.96], [-9.802, 6.931, -1.96], [-1.96, 1.386, -1.96], [-5.881, 8.317, 0.0], [-5.881, 2.772, 0.0], [1.96, 2.772, 0.0], [-1.96, 2.772, 0.0], [-7.841, 4.158, 0.0], [-3.921, 4.158, 0.0], [-7.841, 9.703, 0.0], [0.0, 4.158, 0.0], [-7.841, 5.545, 1.96], [-3.921, 5.545, 1.96], [0.0, 0.0, 1.96], [0.0, 5.545, 1.96], [-5.881, 6.931, 1.96], [-1.96, 6.931, 1.96], [-9.802, 6.931, 1.96], [-1.96, 1.386, 1.96], [-5.881, 8.317, 3.921], [-5.881, 2.772, 3.921], [1.96, 2.772, 3.921], [-1.96, 2.772, 3.921], [-7.841, 4.158, 3.921], [-3.921, 4.158, 3.921], [-7.841, 9.703, 3.921], [0.0, 4.158, 3.921], [-7.897, 5.57, 5.822], [-3.887, 5.508, 5.919], [-0.023, 0.088, 5.862], [0.012, 5.488, 5.887], [-5.882, 6.851, 5.796], [-1.936, 6.888, 5.813], [-9.803, 6.995, 5.964], [-2.007, 1.426, 5.979], [-7.945, 4.105, 7.662], [-5.913, 2.893, 7.597], [-5.979, 8.29, 7.651], [0.018, 4.03, 7.819], [-7.848, 9.758, 7.759], [-3.95, 4.225, 7.984], [-2.001, 2.705, 8.091], [-9.729, 8.297, 8.078], [-2.122, 6.976, 9.392], [-0.168, 5.64, 9.526], [-7.706, 5.137, 9.762], [-6.186, 7.034, 9.645], [-4.143, 5.78, 9.912], [-7.445, 10.379, 10.045], [-2.178, 1.312, 10.306], [-9.289, 7.656, 10.617], [-9.46, 5.315, 11.254], [-6.304, 3.557, 10.961], [-7.078, 8.519, 11.515], [-1.072, 4.686, 11.468], [-2.368, 6.782, 11.96], [-2.815, 3.154, 12.019], [2.865, 5.15, 11.91], [-4.459, 4.9, 12.143], [-6.119, 6.591, 12.824], [-10.418, 7.074, 13.069], [0.686, 3.819, 13.021], [-5.127, 2.898, 13.188], [0.436, 6.403, 13.089], [-5.536, 9.39, 13.304], [-8.351, 8.51, 13.905], [-8.091, 5.716, 14.031], [-3.488, 8.402, 14.049], [-1.758, 2.826, 14.21], [-2.628, 5.518, 14.205], [3.021, 5.922, 14.129], [-6.098, 7.706, 15.175], [-5.509, 4.85, 15.134], [-6.727, 10.52, 15.222], [-0.186, 4.88, 15.243], [-0.917, 7.538, 15.372], [0.567, 2.251, 15.51], [2.388, 4.235, 16.011], [-3.166, 4.021, 16.329], [-2.412, 1.324, 16.351], [-3.733, 6.722, 16.273], [-8.831, 7.055, 16.384], [-8.228, 4.083, 16.305], [-1.417, 5.977, 17.555], [-7.207, 8.87, 17.5], [-0.775, 3.244, 17.596], [-6.54, 5.983, 17.477], [-0.101, 0.541, 17.58], [-6.009, 3.266, 17.488], [-3.552, 2.348, 18.581], [-9.382, 5.22, 18.507], [1.012, 5.206, 18.415], [-4.877, 8.049, 18.469], [-10.109, 8.014, 18.554], [-4.24, 5.162, 18.522], [-1.28, 1.606, 19.786], [-7.123, 4.4, 19.674], [-8.48, 9.874, 19.752], [-2.582, 7.094, 19.757], [-7.803, 7.194, 19.76], [-2.01, 4.383, 19.872], [0.486, 3.56, 20.758], [-5.358, 6.301, 20.699], [-10.652, 6.445, 20.711], [-4.733, 3.62, 20.758], [-6.07, 9.115, 20.671], [-0.223, 6.299, 20.727]]}}, {"contact_face": "(311)", "contact_strains_percent": [3.6, -6.2], "area_angstrom2": 43.5, "formula": "Ge24Pt23Si26Ta8", "electron_barrier_eV": 0.8, "hole_barrier_eV": 0.23, "interface_energy_J_per_m2": 0.21, "rough_electron_barriers_at_the_semiconductors_upper_and_lower_faces_from_the_field_in_its_middle_eV": [0.91, 0.69], "k_mesh": [4, 4, 1], "largest_force_eV_per_angstrom": 0.057, "relaxation_settled": true, "thickest_mixed_layer_angstrom": 1.0, "contact_atoms": 31, "contact_atoms_over_3.6_angstrom_from_the_semiconductors": 13, "structure_from_the_learned_potential": {"lattice_angstrom": [[3.921, 5.545, 0.0], [-3.921, 5.545, 0.0], [-1.617, 3.021, 35.462]], "species": ["Pt", "Pt", "Ta", "Ta", "Pt", "Pt", "Si", "Pt", "Pt", "Ge", "Pt", "Pt", "Si", "Si", "Si", "Ge", "Ge", "Si", "Ge", "Ge", "Si", "Si", "Si", "Ge", "Ge", "Si", "Si", "Ge", "Ge", "Si", "Si", "Ge", "Ge", "Si", "Si", "Ge", "Ge", "Si", "Si", "Ge", "Ge", "Si", "Si", "Ge", "Ge", "Si", "Si", "Ge", "Ge", "Si", "Ge", "Ge", "Si", "Ge", "Ge", "Si", "Si", "Si", "Pt", "Pt", "Pt", "Ge", "Si", "Pt", "Pt", "Pt", "Ta", "Ta", "Pt", "Pt", "Pt", "Ta", "Ta", "Pt", "Pt", "Pt", "Pt", "Ta", "Ta", "Pt", "Pt"], "cartesian_positions_angstrom": [[2.007, 5.047, -14.132], [-0.686, 5.434, -14.722], [-1.498, 2.821, -14.68], [-3.323, 5.482, -14.614], [1.047, 2.536, -14.426], [-0.115, 8.335, -14.304], [0.616, 6.536, -12.921], [-0.93, 1.553, -12.486], [-1.866, 6.445, -12.393], [1.985, 3.226, -11.798], [0.082, 10.043, -12.033], [-0.13, 4.346, -11.962], [-2.106, 3.207, -11.315], [-3.942, 5.558, -9.923], [-0.004, 5.447, -9.884], [-1.938, 6.848, -9.77], [1.904, 6.924, -9.697], [-1.938, 8.318, -7.883], [-0.003, 9.73, -7.892], [0.021, 4.141, -7.85], [-1.964, 2.797, -7.789], [-3.919, 5.54, -5.903], [0.004, 5.536, -5.892], [-1.952, 6.932, -5.9], [1.961, 6.924, -5.858], [-1.96, 8.317, -3.921], [-1.96, 2.772, -3.921], [0.0, 9.703, -3.921], [0.0, 4.158, -3.921], [0.0, 0.0, -1.96], [0.0, 5.545, -1.96], [-1.96, 6.931, -1.96], [1.96, 6.931, -1.96], [-1.96, 8.317, 0.0], [-1.96, 2.772, 0.0], [0.0, 9.703, 0.0], [0.0, 4.158, 0.0], [-3.921, 5.545, 1.96], [0.0, 5.545, 1.96], [-1.96, 6.931, 1.96], [1.96, 6.931, 1.96], [1.96, 2.772, 3.921], [-1.96, 2.772, 3.921], [0.0, 9.703, 3.921], [0.0, 4.158, 3.921], [-3.934, 5.53, 5.897], [0.009, 5.543, 5.894], [-1.966, 6.919, 5.888], [1.964, 6.942, 5.881], [-1.955, 2.837, 7.811], [-0.035, 9.679, 7.858], [0.027, 4.17, 7.869], [-1.977, 8.266, 7.88], [1.988, 6.953, 9.693], [-1.962, 6.795, 9.778], [3.842, 5.474, 9.863], [0.062, 5.517, 9.875], [1.782, 2.559, 11.808], [-0.683, 10.1, 11.912], [0.247, 4.436, 11.964], [-0.862, 1.897, 11.95], [-2.261, 3.959, 12.225], [1.101, 6.469, 12.745], [-0.66, 7.863, 13.71], [1.619, 4.792, 14.441], [-3.509, 4.983, 14.402], [-0.991, 5.287, 14.336], [0.745, 2.229, 14.469], [2.044, 7.813, 14.588], [-2.362, 6.159, 16.552], [0.311, 6.484, 16.39], [2.876, 6.11, 16.647], [0.93, 9.048, 16.695], [-0.399, 3.746, 16.404], [2.277, 3.315, 16.66], [1.526, 7.295, 18.794], [0.263, 1.976, 18.586], [-1.032, 7.241, 18.748], [0.883, 4.652, 18.69], [-0.484, 9.944, 18.957], [-1.727, 4.567, 18.794]]}, "structure_relaxed_in_r2scan": {"lattice_angstrom": [[3.921, 5.545, 0.0], [-3.921, 5.545, 0.0], [-1.662, 3.173, 35.345]], "species": ["Pt", "Pt", "Ta", "Ta", "Pt", "Pt", "Si", "Pt", "Pt", "Ge", "Pt", "Pt", "Si", "Si", "Si", "Ge", "Ge", "Si", "Ge", "Ge", "Si", "Si", "Si", "Ge", "Ge", "Si", "Si", "Ge", "Ge", "Si", "Si", "Ge", "Ge", "Si", "Si", "Ge", "Ge", "Si", "Si", "Ge", "Ge", "Si", "Si", "Ge", "Ge", "Si", "Si", "Ge", "Ge", "Si", "Ge", "Ge", "Si", "Ge", "Ge", "Si", "Si", "Si", "Pt", "Pt", "Pt", "Ge", "Si", "Pt", "Pt", "Pt", "Ta", "Ta", "Pt", "Pt", "Pt", "Ta", "Ta", "Pt", "Pt", "Pt", "Pt", "Ta", "Ta", "Pt", "Pt"], "cartesian_positions_angstrom": [[1.994, 4.983, -14.208], [-0.685, 5.332, -14.675], [-1.445, 2.718, -14.618], [-3.324, 5.408, -14.546], [1.104, 2.435, -14.38], [-0.052, 8.283, -14.295], [0.638, 6.451, -12.92], [-0.913, 1.446, -12.436], [-1.929, 6.295, -12.38], [1.95, 3.078, -11.735], [0.033, 9.932, -11.953], [-0.102, 4.305, -11.903], [-2.071, 3.166, -11.347], [-3.941, 5.53, -9.876], [-0.01, 5.44, -9.851], [-1.948, 6.841, -9.721], [1.901, 6.903, -9.677], [-1.947, 8.32, -7.828], [-0.005, 9.71, -7.848], [0.014, 4.139, -7.824], [-1.96, 2.791, -7.763], [-3.923, 5.546, -5.888], [0.0, 5.536, -5.882], [-1.956, 6.924, -5.878], [1.953, 6.921, -5.846], [-1.96, 8.317, -3.921], [-1.96, 2.772, -3.921], [0.0, 9.703, -3.921], [0.0, 4.158, -3.921], [0.0, 0.0, -1.96], [0.0, 5.545, -1.96], [-1.96, 6.931, -1.96], [1.96, 6.931, -1.96], [-1.96, 8.317, 0.0], [-1.96, 2.772, 0.0], [0.0, 9.703, 0.0], [0.0, 4.158, 0.0], [-3.921, 5.545, 1.96], [0.0, 5.545, 1.96], [-1.96, 6.931, 1.96], [1.96, 6.931, 1.96], [1.96, 2.772, 3.921], [-1.96, 2.772, 3.921], [0.0, 9.703, 3.921], [0.0, 4.158, 3.921], [-3.929, 5.54, 5.88], [0.018, 5.541, 5.879], [-1.955, 6.906, 5.865], [1.965, 6.942, 5.876], [-1.939, 2.858, 7.784], [-0.036, 9.668, 7.81], [0.053, 4.156, 7.825], [-1.963, 8.251, 7.829], [1.971, 6.93, 9.629], [-1.925, 6.787, 9.738], [3.87, 5.5, 9.797], [0.066, 5.479, 9.822], [1.784, 2.564, 11.721], [-0.649, 10.061, 11.83], [0.229, 4.421, 11.923], [-0.838, 1.828, 11.888], [-2.249, 3.885, 12.19], [1.081, 6.45, 12.659], [-0.64, 7.863, 13.663], [1.598, 4.846, 14.412], [-3.559, 5.165, 14.231], [-1.038, 5.324, 14.262], [0.751, 2.308, 14.399], [2.052, 7.809, 14.517], [-2.436, 6.22, 16.473], [0.254, 6.507, 16.327], [2.831, 6.185, 16.572], [0.844, 9.11, 16.56], [-0.492, 3.792, 16.363], [2.192, 3.39, 16.633], [1.497, 7.386, 18.67], [0.239, 2.014, 18.52], [-1.046, 7.324, 18.7], [0.841, 4.725, 18.637], [-0.522, 10.12, 18.852], [-1.764, 4.656, 18.702]]}}], "notes_on_the_results": {"notes": ["at hole barriers under 0.13 eV the Fermi level is inside r²SCAN's own valence band, whose holes may hold the barrier up", "in 3 of its 4 cells the two crystals have mixed, so the interface isn't abrupt: the barrier there is that of the mixed layer found, and not of the contact's own crystal and face, and the interface energy includes the heat of that reaction, as far as this thin cell and short search let it go", "the search could add or remove atoms at the chemical potentials given, as if from a reservoir, and the interface energy includes what that gained; had the two crystals been their only source, with pure elements left over, the same cells would give 1.02 J/m², or less if those elements reacted in turn"]}, "run_times": ["structure search with the learned potential PET-MAD, 8 runs (81 to 228 atoms): 518 to 1,631 s each on 16 vCPUs (AMD EPYC).", "r²SCAN relaxation in our DFT code, 4 runs (81 to 176 atoms): 96 to 748 s each on 16 vCPUs (AMD EPYC, Intel Xeon).", "r²SCAN single point in our DFT code (167 atoms): 695 s on 16 vCPUs (AMD EPYC).", "r²SCAN single point in our DFT code, 3 runs (81 to 176 atoms): 46 to 172 s each on 16 vCPUs (AMD EPYC)."]}